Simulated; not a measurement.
{"formula": "Rb3K2NpS6", "space_group": "C2/m", "property": "band gap", "method": {"name": "HSE06, without phonons or spin–orbit coupling, but for the values that name the coupling", "program": "dft", "known_error": "In our three tests on gaps that end in an empty f level, HSE06 without spin–orbit coupling lay 0 to 1.1 eV above the measured optical gap."}, "notes": ["The change that spin–orbit coupling makes to the gap is from HSE06 made self-consistent with it.", "Coordinates of k are in the reciprocal axes of the conventional cell."], "values": {"band_gap_eV": 1.86, "gap_type": "direct", "valence_top_at": "zone-boundary point k = (0, 1, 0.5)", "conduction_bottom_at": "zone-boundary point k = (0, 1, 0.5)", "least_direct_gap_eV": 1.86, "band_gap_with_spin_orbit_eV": 1.51, "gap_type_with_spin_orbit": "indirect, but nearly direct", "least_direct_gap_with_spin_orbit_eV": 1.52}, "structure": {"cell": {"a": 7.644, "b": 13.033, "c": 7.682, "beta": 109.12}, "sites": [["Rb", "2a", 0, 0, 0], ["Rb", "4g", 0, 0.3192, 0], ["K", "4h", 0, 0.164, 0.5], ["Np", "2d", 0, 0.5, 0.5], ["S", "4i", 0.3025, 0, 0.7039], ["S", "8j", 0.2022, 0.3632, 0.6982]], "relaxed_in": "r²SCAN+rVV10", "starting_structure": "a calculated one from the Alexandria database"}, "ground_state": {"method": "r²SCAN+rVV10", "program": "dft", "energy_above_hull_meV_per_atom": 123, "band_gap_eV": 0.59, "band_gap_with_spin_orbit_eV": 0.43, "magnetic_order": "none"}, "notes_on_the_results": {"notes": ["The coupling changes the ground state's gap by at most a third, and on average narrows its direct gaps by under a third of the least one, so the bands are taken not to be inverted by it."]}, "run_times": {"this_property": ["HSE06 single point with band energies, 3 runs (12 atoms): from 50 s (18 k-points, bands at 5 k-points) to 2.1 min (36 k-points, bands at 4 k-points) on 16 vCPUs, summing to 4.5 min.", "HSE06+SOC single point with band energies (12 atoms, 3×3×3 k-mesh, bands at 2 k-points): 3.9 min on 32 vCPUs (Intel Xeon).", "Together these used 3.3 vCPU-hours."]}}